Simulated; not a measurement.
{"material": "amorphous Hf₆₈Si₂₁La₁₁ oxide", "nominal_atomic_percent": {"Hf": 23.09, "La": 3.74, "O": 66.04, "Si": 7.13}, "how_its_cells_were_made": "The learned potential PET-MAD-S 1.6 cooled 6 melts of about 100 atoms (starting temperature 4200 to 4500 K) at 93 to 99 K/ps, with its pressure corrected to DFT's, to 45% of their starting temperature, and then to 300 K in a few ps. VASP, in r²SCAN+rVV10 without spin, then relaxed each glass's atoms and volume at 0 K. Springs kept the hot anions from pairing. So fast a quench leaves more disorder than a real glass has, and the composition may really crystallise or unmix.", "cell": "Number 6 of 6. One cell's values scatter about the glass's.", "atoms_in_the_cell": {"Hf": 23, "La": 2, "O": 65, "Si": 8}, "structure": {"method": "A learned potential's quench, last relaxed in r²SCAN+rVV10 by our DFT code.", "cubic_cell_side_angstrom": 10.789, "positions_angstrom": {"Hf": [[10.75, 6.51, 0.4], [2.49, 8.11, 4.5], [0.75, 9.7, 0.39], [6.32, 8.84, 4.3], [10.4, 6.2, 5.5], [1.21, 2.55, 5.65], [8.5, 3.43, 0.02], [1.59, 7.93, 8.04], [8.51, 8.77, 7.56], [7.69, 0.7, 5.24], [5.48, 3.93, 10.02], [0.37, 1.59, 8.92], [1.99, 3.96, 0.46], [4.23, 9.37, 1.12], [7.64, 3.29, 7.46], [7.61, 6.44, 9.72], [8.29, 3.82, 3.7], [10.53, 2.11, 2.25], [10.54, 4.7, 8.41], [1.92, 4.96, 3.56], [6.3, 0.9, 8.97], [7.38, 0.86, 1.81], [7.34, 6.2, 6.07]], "La": [[5.01, 3.46, 5.03], [5.39, 6.11, 2.32]], "O": [[9.36, 2.83, 8.88], [0.95, 0.39, 2.09], [1.31, 5.62, 1.6], [6.6, 7.89, 10.74], [7.36, 4.39, 9.15], [9.42, 5.23, 10.15], [6.86, 2.1, 10.53], [10.6, 9.13, 7.33], [8.51, 1.72, 3.28], [6.3, 4.59, 6.59], [6.77, 4.61, 0.69], [9.4, 10.57, 5.56], [8.98, 4.89, 7.06], [10.53, 8.39, 1.74], [5.62, 2.72, 8.34], [7.82, 2.79, 5.43], [0.57, 0.85, 6.83], [3.92, 3.78, 2.6], [1.09, 9.59, 5.01], [5.39, 1.14, 5.15], [2.3, 9.74, 8.14], [0.41, 4.4, 4.94], [5.49, 5.97, 9.44], [4.05, 2.7, 0.25], [5.88, 2.07, 2.23], [0.9, 6.8, 4.11], [1.42, 3.27, 2.32], [3.11, 6.96, 8.81], [4.61, 10.76, 8.87], [3.39, 6.35, 3.65], [8.09, 8.18, 3.3], [2.72, 0.86, 4.36], [8.74, 6.86, 1.06], [8.97, 7.54, 6.04], [3.7, 5.05, 10.67], [0.39, 6.29, 7.39], [9.36, 3.88, 1.93], [7.04, 9.62, 6.07], [0.85, 7.95, 10.14], [4.06, 7.51, 0.45], [8.33, 9.58, 1.05], [0.56, 2.66, 10.71], [6.01, 10.39, 0.47], [8.73, 5.52, 4.56], [6.06, 6.91, 4.76], [9.06, 7.74, 9.22], [1.08, 5.2, 9.91], [3.61, 0.94, 2.03], [2.63, 9.97, 0.14], [4.26, 9.52, 5.01], [6.99, 10.59, 3.49], [0.05, 1.96, 4.21], [7.12, 7.21, 7.79], [0.81, 3.28, 7.54], [2.35, 1.47, 9.01], [7.53, 9.98, 9.22], [7.51, 1.2, 7.38], [10.64, 10.73, 9.83], [3.39, 0.86, 6.72], [5.26, 8.49, 2.6], [2.48, 7.57, 6.3], [6.49, 4.43, 3.53], [2.76, 3.66, 5.04], [2.76, 9.44, 2.73], [9.05, 1.55, 0.84]], "Si": [[4.01, 0.3, 5.33], [2.38, 0.23, 2.87], [8.89, 8.22, 1.94], [3.15, 0.29, 8.26], [4.36, 2.41, 1.82], [4.04, 6.5, 9.97], [0.1, 10.22, 6.11], [7.18, 9.35, 10.67]]}}, "density": {"method": "The volume that VASP's r²SCAN+rVV10 gave after the learned potential's quench.", "known_error": "It was 4% from the measured density (root mean square) in 45 oxide glasses and dense films.", "g_per_cm3": 7.47}, "thermal_conductivity": {"method": "Calculated by the harmonic theory of Allen and Feldman, in r²SCAN+rVV10 without spin, by our plane-wave PAW DFT code. That relaxed the cell's atoms again at its volume, to 0.003 eV/Å, and found its force constants by perturbation theory, at 500 eV and Γ. They were interpolated to 4×4×4 wavevectors, with the long-ranged forces of the Born charges. A mode's diffusivity sums its couplings to the others by the heat flux, and we gave that sum's delta function a Gaussian's standard deviation of 1.2 meV, which is four spacings of the lower half of the modes. The modes have Bose–Einstein statistics, and the structure is frozen at every temperature. Anharmonicity, the long free paths of sound waves, any electrons' heat and a film's interfaces are left out.", "known_error": "It usually reads low, and it failed its check on films. For about 55 bulk oxide glasses at room temperature, it gave a median 0.8 of the measured value, and 0.65 to 1.1 for eight in ten. About a quarter of those were measured as diffusivities, which we multiplied by our own heat capacities. For 19 oxide and nitride films the median was 0.8 too, but that range was 0.5 to 1.6, and it predicted the changes between one laboratory's films no better than assuming none. In–Zn and In–Ga–Zn oxides read 0.45 to 0.75, and no oxide of Hf or Zr could be checked. Other temperatures are nearly unchecked, and the cold values can be much lower still, as Si₃N₄'s was at 100 K.", "at_300_k_w_per_m_k": 0.719, "along_x_y_and_z_at_300_k_w_per_m_k": [0.689, 0.734, 0.733], "by_temperature_w_per_m_k": {"100 K": 0.369, "150 K": 0.497, "200 K": 0.594, "250 K": 0.666, "300 K": 0.719, "400 K": 0.786, "500 K": 0.825, "600 K": 0.849}}, "dielectric_response": {"method": "Perturbation theory in r²SCAN+rVV10 by our DFT code, on a shifted 2×2×2 mesh, with the ions' part from the harmonic modes at Γ. One soft mode can dominate that part in a cell.", "known_error": "These weren't themselves checked against measurements. In 356 oxide cells both constants were a median 2% above those of a method in VASP, whose static constant erred by about 25% against measured oxides. That one was 1.6 to 1.8 times too high for five of nine films with much La or Zr, and only 0.4 to 0.6 of the four highest measured constants, those of Nb₂O₅, SrTa₂O₆, LaLuO₃ and a bismuth borate.", "electronic_dielectric_constant": 3.78, "static_dielectric_constant": 17.8, "mean_born_charges_e": {"Hf": 4.81, "La": 4.33, "O": -2.27, "Si": 3.52}}, "run_times": ["r²SCAN+rVV10 relaxation, perturbation theory with a field and Allen–Feldman sums in our DFT code (98 atoms): 789 s on 16 vCPUs (AMD EPYC)."]}